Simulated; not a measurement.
{"formula": "C5H9LiO2", "space_group": "P2_1/c", "property": "orbital make-up of the electronic states", "method": {"name": "r²SCAN+rVV10, with Löwdin's projections of the states", "program": "our DFT code", "known_error": "In our tests on 61 crystals, our DFT code and VASP agreed within 0.05 eV on a centre and 1 point on a share nine times in ten, but another choice of orbitals often changes a share by 10 to 60% of itself, and typically moves a centre by 0.1 eV, or by 0.3 for an early metal's d and 0.7 for a metal's p."}, "notes": ["Our DFT code projects the states on free atoms' orbitals, made orthogonal by Löwdin's method, and our own script averages over energy, so counts and shares are approximate.", "A shell's centre is the mean energy of the middle 80% of its filled states, over all its element's atoms, and its marks are the means around their 10% and 90% points. Its count includes its share of the bonds, so a formally empty shell has one too.", "What a shell has below the lowest energy that is counted, as in the 2s bands of N, O and F, is left out, so its count can be short.", "Energies are from the valence-band top, and states are counted down to −12 eV. A shell may have gaps between its marks, so its centre is a mean and needn't be a level. Weight in a distant band can pull a mark far out, and the centre too.", "The shares of the highest filled and the lowest empty state are means over any states that are degenerate with them. Those within 0.3 eV can differ, since a flatter band nearby can outweigh that state.", "The rest of the states lies in shells that aren't named, such as most elements' outer s, or in no orbital, as between the atoms. Most metals' empty p shells aren't projected on, so their neighbours' counts and shares take in part of that weight.", "The remaining notes are on the crystal's structure and ground state.", "The gap in r²SCAN+rVV10 is typically 20 to 30% too narrow, by our tests."], "structure": {"cell": {"a": 14.182, "b": 4.891, "c": 8.311, "beta": 96.84}, "sites": [["Li", "4e", 0.0036, 0.0998, 0.1459], ["H", "4e", 0.1488, 0.1551, 0.4063], ["H", "4e", 0.214, 0.196, 0.5954], ["H", "4e", 0.2235, 0.7984, 0.8695], ["H", "4e", 0.2825, 0.7142, 0.566], ["H", "4e", 0.3143, 0.1056, 0.291], ["H", "4e", 0.3687, 0.1414, 0.4902], ["H", "4e", 0.3898, 0.6336, 0.2802], ["H", "4e", 0.4481, 0.6897, 0.4769], ["H", "4e", 0.4754, 0.6034, 0.8143], ["C", "4e", 0.1027, 0.5948, 0.0889], ["C", "4e", 0.182, 0.0401, 0.5118], ["C", "4e", 0.2563, 0.6573, 0.9621], ["C", "4e", 0.3397, -0.0106, 0.4005], ["C", "4e", 0.4178, 0.7077, 0.8657], ["O", "4e", 0.0584, 0.047, 0.6832], ["O", "4e", 0.083, 0.6587, 0.5561]], "relaxed_in": "r²SCAN+rVV10", "starting_structure": "a measured one from the Crystallography Open Database"}, "values": {"filled_shells": {"H 1s": {"electrons_per_atom": 0.7, "centre_eV": -3.9, "lower_mark_eV": -9.2, "upper_mark_eV": -1.5}, "C 2p": {"electrons_per_atom": 2.9, "centre_eV": -3.73, "lower_mark_eV": -7.2, "upper_mark_eV": -1.5}, "O 2p": {"electrons_per_atom": 4.8, "centre_eV": -2.45, "lower_mark_eV": -6.3, "upper_mark_eV": -0.1}}, "shares_within_0.3_eV_of_the_valence_band_top_percent": {"O 2p": 87, "C 2p": 9, "H 1s": 1, "the rest": 2}, "shares_within_0.3_eV_of_the_conduction_band_bottom_percent": {"C 2p": 52, "O 2p": 29, "H 1s": 9, "the rest": 10}, "shares_of_the_highest_filled_state_percent": {"O 2p": 89, "C 2p": 8, "H 1s": 1, "the rest": 2}, "shares_of_the_lowest_empty_state_percent": {"C 2p": 48, "O 2p": 28, "H 1s": 13, "the rest": 10}}, "ground_state": {"method": "r²SCAN+rVV10", "program": "our DFT code", "energy_above_hull_meV_per_atom": 51, "magnetic_order": "none"}, "notes_on_the_results": {"notes": ["The remaining notes are on the crystal's structure and ground state.", "Its volume ends 9% smaller and its cell's c ends 6% shorter than in the measured structure from which it began. The calculation leaves out thermal and zero-point expansion."]}, "run_times": {"this_property": ["Our DFT code, r²SCAN+rVV10 single point with density of states (68 atoms, 45 k-points, 336-point k-mesh for the density of states): 81 s on 16 vCPUs (AMD EPYC)."]}}